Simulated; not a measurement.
{"formula": "EuNpN3", "space_group": "Imma", "property": "band gap", "method": {"name": "HSE06, without phonons or spin–orbit coupling", "program": "dft", "known_error": "We have no test on such magnets, and in our tests on four magnetic dioxides of actinides HSE06 missed the measured gap by 0.3 eV on average."}, "notes": ["HSE06 with spin–orbit coupling isn't set up here for magnets.", "Spin–orbit coupling, which is left out, splits a partly filled f shell, and may change this gap markedly.", "Coordinates of k are in the reciprocal axes of the conventional cell.", "The remaining notes are on the crystal's structure and ground state.", "r²SCAN can make the volume of a compound of divalent Eu 5% too small. It also binds trivalent Eu too weakly, by about 0.6 eV for each Eu atom beyond its usual error, in our test against measurement.", "A partly filled 5f shell has several states in r²SCAN, and a calculation can end in one that is up to 0.1 eV per atom above the lowest, with another gap and another ranking of the magnetic orders. In our tests, r²SCAN's volumes for metals with moments on uranium, plutonium or americium ran from 6% too small to 15% too large.", "The ground state's moments on neptunium are the spins alone, without the orbital moments that spin–orbit coupling brings. The real moments on neptunium, and their order, may be quite different, and in many such metals they vanish.", "r²SCAN can give a metal moments that are too large, or that the real one lacks, and can choose the wrong order."], "caution": "Some of these results are doubtful; see the notes after them.", "structure": {"cell": {"a": 5.835, "b": 8.314, "c": 5.887}, "sites": [["Eu", "4e", 0, 0.25, 0.4861], ["Np", "4a", 0, 0, 0], ["N", "4e", 0, 0.25, 0.9011], ["N", "8g", 0.25, 0.0555, 0.25]], "relaxed_in": "r²SCAN", "starting_structure": "a calculated one, made by putting other elements into a structure from the Materials Project or the Crystallography Open Database and relaxing it with the learned potential PET-OMat"}, "values": {"band_gap_eV": 0.47, "gap_type": "direct", "valence_top_at": "zone-boundary point k = (0, 1, 0)", "conduction_bottom_at": "zone-boundary point k = (0, 1, 0)", "least_direct_gap_eV": 0.47, "band_gap_with_spin_orbit_eV": null}, "ground_state": {"method": "r²SCAN", "program": "dft", "energy_above_hull_meV_per_atom": 67, "band_gap_eV": 0.0, "band_gap_with_spin_orbit_eV": 0.0, "magnetic_order": "ferromagnetic"}, "notes_on_the_results": {"notes": ["Both edges belong to the majority spin.", "HSE06's state is the lower of two that were found with the d or f orbitals filled differently, by 169 meV per atom.", "The remaining notes are on the crystal's structure and ground state.", "Its Eu has a moment of about 6 μB, which marks it as trivalent, or nearly so. The real trivalent ion has no moment in its ground state, since its orbital moment, which is left out here, cancels its spin. r²SCAN also puts its one empty majority-spin 4f level at or just above the Fermi level, which closes any real gap or makes it far too narrow.", "r²SCAN puts europium's filled 4f states too high, which often closes a gap, and then makes its magnetic order unreliable. In that functional the crystal's electrons nearly fill whole bands, so the real one may well be a semiconductor. DFT can miss strong correlation in the 5f bands of neptunium, so the real states at the Fermi level may be quite different."]}, "run_times": {"this_property": ["HSE06 single point with band energies, 3 runs (10 atoms, 5×5×5 k-mesh, spin-polarised): from 4.7 min (bands at 11 k-points) to 11 min (bands at 7 k-points) on 16 vCPUs, summing to 24 min.", "PBEsol+U single point, 5 runs (10 atoms, 16 k-points, spin-polarised): 12 to 38 s each on 4 vCPUs (Intel Xeon), summing to 1.9 min.", "PBEsol+U search for the lowest filling of the orbitals (10 atoms, 16 k-points, spin-polarised, light settings): 5.6 min on 4 vCPUs (Intel Xeon).", "Together these used 7.0 vCPU-hours."]}}